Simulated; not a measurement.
{"formula": "MgRh8", "space_group": "I4/mmm", "property": "electric field gradients and quadrupole couplings", "method": {"name": "r²SCAN", "program": "dft", "known_error": "In our tests on 74 crystals, none a known magnet or with a U, 83 quadrupole couplings lay typically 10% from the measured ones, but small ones can be far off, and in four salts with nearly degenerate d orbitals Fe's Mössbauer splittings were mostly 1.6 to 3 times too large."}, "notes": ["The gradients are for atoms at rest. Vzz is the tensor's principal value of largest size. A coupling is the size of eQVzz/h, for the isotope's tabulated quadrupole moment Q (Stone, IAEA, INDC(NDS)-0833, 2021). A site's number counts its element's sites in the structure's order.", "The gradients are those of the magnetic state, whose order, uneven filling of the orbitals or slight distortion can give a site a gradient or an asymmetry that the structure's symmetry forbids. Where it makes a site's atoms differ, the largest is given. An NQR line leaves out the hyperfine field of that order, which would split it."], "caution": "Some of these results are doubtful; see the notes after them.", "values": {"sites": {"Mg": {"Vzz_1e21_V_per_m2": 0.12, "asymmetry": 0.0, "Vzz_axis": "along c", "isotope": "25Mg", "quadrupole_coupling_size_MHz": 0.561, "highest_NQR_line_MHz": 0.168}, "Rh1": {"Vzz_1e21_V_per_m2": 1.26, "asymmetry": 0.43}, "Rh2": {"Vzz_1e21_V_per_m2": 1.82, "asymmetry": 0.96}}}, "structure": {"cell": {"a": 8.126, "c": 3.82}, "sites": [["Mg", "2a", 0, 0, 0], ["Rh", "8h", 0.3298, 0.3298, 0], ["Rh", "8i", 0.3346, 0, 0]], "relaxed_in": "r²SCAN", "starting_structure": "a calculated one from the Open Quantum Materials Database"}, "ground_state": {"method": "r²SCAN", "program": "dft", "energy_above_hull_meV_per_atom": 78, "magnetic_order": "ferromagnetic", "kind_of_order_is_decided_in_this_method": false}, "notes_on_the_results": {"notes": ["At Rh1 and Rh2, a coarser mesh of k-points may change the gradient by up to a quarter, or by 0.04 × 10²¹ V/m² where it is small.", "Where the asymmetry is near 1, Vzz's sign and axis say little.", "The remaining notes are on the crystal's structure and ground state.", "The magnetic order is undecided, since the lowest states are too close to rank with confidence. DFT often gives a metal weak moments that the real one lacks, so this one's may not be real.", "The ground state leaves out spin–orbit coupling, which is strong on Rh, and can change or remove the moments, and with them the order and any gap."]}, "run_times": {"this_property": ["r²SCAN single point with electric field gradients, 2 runs (9 atoms, spin-polarised): 43 s (1,536 k-points) and 81 s (3,000 k-points) on 16 vCPUs (AMD EPYC)."]}}